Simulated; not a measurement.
{"what": "The passage of one Re atom through monolayer 1H-MoS₂ with one S vacancy in the upper face.", "series": ["Metals through monolayer 1H-MoS₂ with one S vacancy in the upper face (the metal changes)", "Re through openings in monolayer 1H-MoS₂ (the opening changes)", "Re through sheets with one chalcogen vacancy in the upper face (the sheet changes)"], "method": "Plane-wave PAW DFT in our DFT code, with a smooth cutoff about 450 eV, Gaussian smearing of 0.01 eV, a dipole correction and a search for lower electronic states at each minimum and top. Structures, and every value that names no other method, are from r²SCAN+rVV10 on Γ alone, at its own lattice constant. The values of HSE06+rVV10, rev-vdW-DF2, RPBE are single points at those structures, and not their own minima or saddles. HSE06's rVV10 has our DFT code's own fitted damping. RPBE has no dispersion. Each value under energies includes the change that r²SCAN+rVV10 gave on a Γ-centred 3×3 k-mesh. The periodic cell is neutral, with one guest, and the sheet free-standing, with no substrate, metal film or field. Energies are static, with no zero-point or thermal terms, and with collinear spin and no spin–orbit coupling.", "search": "The learned potential PET-MAD-S 1.6 proposed the structures: it dropped the atom on up to ten spots of each face (or of one, where they're alike) and put it at 16 random places in the sheet, all within 2.4 Å of the defect's middle, and relaxed 14 ways through, of which 3 had their minima relaxed in DFT. The minima and tops given here were then relaxed in r²SCAN+rVV10, with every atom free and the cell fixed, the tops by a climbing elastic band. The atom was also dropped into the widest channel in r²SCAN+rVV10 itself. The path is the lowest over all those hops, which may be joined through copies by symmetry. Hops that looked far lower than the highest weren't climbed. No search was made for a path on which one of the sheet's atoms goes on in the guest's place, so a lower route may exist. Bands were split at their relaxed dips, which then count as stops.", "lab_check": "The barriers are unchecked, as we found no measured one for a metal's passage through a known opening. Against related measurements, mostly on supported sheets or bulk crystals, r²SCAN+rVV10 missed two of our marks. Taking a top under the free atom's energy plus 0.3 eV as passable, it gave 4 of 5 reported outcomes (3 of them inferred with DFT's help), but not the only one that was blocked, Au at bilayer silica. For K on graphene it gave a binding 46% (0.46 eV) stronger, and a height just over 7% lower, than those on graphite, against marks of 25% and 7%. It met our marks on 6 bond lengths in graphene's holes (1.2% off on average; 4 are EXAFS fits of N-doped carbon powders) and on adatoms' sites and magnetism (5 of 6 right, but not Co's site).", "known_errors": "The search can miss a lower path or minimum. A second one, with other random starts and twice the effort, moved 5 of 58 random cases' barriers by over 0.1 eV: one down by 0.4 eV (53%), and four up by 8 to 14%. Another learned potential led DFT to a barrier over 0.1 eV lower in 2 of 27 (by 4 to 5%), and to such a deeper minimum in 1 of 28 (by 7% of its binding). Cells about twice as large moved 10 barriers by 0.05 eV on average (1.5% of their mean, but 45% of the smallest), and their binding energies by up to 7%, though the cases that depend most on the k-mesh weren't among them. In 4 cases VASP, on the same structures, differed by up to 0.02 eV in the barrier (at most 8%) and up to 0.13 eV in the binding energy (29% of that one).", "definitions": "A minimum counts if the guest has pulled none of the sheet's atoms from its place and lies within 3.2 Å of the defect's axis, or else only where no other was found. A landing is the lowest such one that an atom dropped from that side relaxed into, which can lie within the sheet, or at which the proposed paths stopped at over 2.1 Å from the middle on that side, if the way from there has the same top. A barrier is the path's top over that landing, so it leaves out the energy to get away again afterwards. The binding energy is the free atom's and the empty sheet's, less that of the deepest minimum that counts, which needn't lie on the path. A height is over the sheet's middle plane, as that lies about the atom. The solid metal is hcp Re. Where the atom slides on from such a landing, over humps of under 0.1 eV, to a minimum that still lies over 0.2 Å on its side, that is the landing instead.", "empty_sheet": {"cell": "Mo27S53", "unstrained_lattice_constant_A": 3.172, "faces_are_alike": false, "widest_straight_channel_radius_to_the_nuclei_A": 1.76, "cell_moment_muB": {"r²SCAN+rVV10": 0.0, "HSE06+rVV10": 0.0, "rev-vdW-DF2": 0.0, "RPBE": 0.0}, "highest_filled_and_lowest_empty_level_from_the_upper_vacuum_eV": {"r²SCAN+rVV10": [-6.08, -4.83], "HSE06+rVV10": [-6.37, -4.65]}, "about": "This is the lowest form that was found from starts near the plain cut. One whose atoms have hopped to other sites could be lower.", "largest_move_as_the_opening_relaxed_A": 0.1}, "free_atom_moment_muB": {"r²SCAN+rVV10": 5.0, "HSE06+rVV10": 5.0, "rev-vdW-DF2": 5.0, "RPBE": 5.0}, "outcome": "From below the atom can stop at a height of -2.5 Å, but a way that never rises more than 0.1 eV above that leads on to a minimum that is 1.19 eV lower, in r²SCAN+rVV10 on the coarser k-mesh, if the spin changes freely. So that minimum is taken as the landing. On the way from below the atom meets a trap, out of which it has to climb about 2.7 eV in r²SCAN+rVV10, more than the barrier from that side. In r²SCAN+rVV10 the cell's moment is 3 μB at the upper landing and 1 at the top, so the barrier assumes that the spin changes freely on the way.", "energies": {"barrier_from_above_eV": {"r²SCAN+rVV10": 3.49, "HSE06+rVV10": 3.48, "rev-vdW-DF2": 3.14, "RPBE": 3.3}, "barrier_from_below_eV": {"r²SCAN+rVV10": 2.0, "HSE06+rVV10": 1.8, "rev-vdW-DF2": 2.01, "RPBE": 2.05}, "binding_energy_eV": {"r²SCAN+rVV10": 4.71, "HSE06+rVV10": 4.71, "rev-vdW-DF2": 4.6, "RPBE": 3.61}, "top_over_the_free_atom_eV": {"r²SCAN+rVV10": -1.22, "HSE06+rVV10": -1.23, "rev-vdW-DF2": -1.45, "RPBE": -0.3}, "deepest_minimum_over_the_solid_metal_eV": {"r²SCAN+rVV10": 3.25}, "top_over_the_solid_metal_eV": {"r²SCAN+rVV10": 6.74}, "deepest_minimum_over_an_adatom_on_the_perfect_sheet_eV": {"r²SCAN+rVV10": -3.02, "HSE06+rVV10": -3.38, "rev-vdW-DF2": -2.73, "RPBE": -2.63}, "top_over_an_adatom_on_the_perfect_sheet_eV": {"r²SCAN+rVV10": 0.47, "HSE06+rVV10": 0.09, "rev-vdW-DF2": 0.41, "RPBE": 0.67}}, "agreement": {"barrier_from_above": "The 4 functionals span 0.35 eV (10% of r²SCAN+rVV10's value), and agree on the sign.", "binding_energy": "The 4 functionals span 1.10 eV (23% of r²SCAN+rVV10's value), and agree on the sign.", "top_over_the_free_atom": "The 4 functionals span 1.15 eV (94% of r²SCAN+rVV10's value), and agree on the sign."}, "rates": {"about": "log₁₀ of the passages a second of an atom at the upper landing, by Arrhenius's law with an assumed, and not calculated, attempt frequency of 10¹³ per second. It leaves out getting away on the far side, and the atom's leaving by easier ways.", "at_100_C": {"r²SCAN+rVV10": -34.1, "HSE06+rVV10": -34.0, "rev-vdW-DF2": -29.4, "RPBE": -31.6, "spread_in_decades": 4.7}, "at_400_C": {"r²SCAN+rVV10": -13.1, "HSE06+rVV10": -13.1, "rev-vdW-DF2": -10.5, "RPBE": -11.7, "spread_in_decades": 2.6}}, "landing_from_above": {"height_A": 1.87, "nearest_neighbours_A": {"Mo": [2.62, 2.62, 2.62]}, "guest_hirshfeld_moment_muB": 2.7, "guest_bader_charge_e": 0.22, "largest_move_of_a_sheet_atom_A": 0.06, "cell_moment_muB": {"r²SCAN+rVV10": 3.0, "HSE06+rVV10": 3.0, "rev-vdW-DF2": 3.0, "RPBE": 3.0}, "highest_filled_and_lowest_empty_level_from_the_upper_vacuum_eV": {"r²SCAN+rVV10": [-5.7, -4.23], "HSE06+rVV10": [-6.12, -4.1]}}, "landing_from_below": {"height_A": -1.33, "nearest_neighbours_A": {"Mo": [2.24, 2.84, 2.84], "S": [2.26, 2.26, 2.5, 2.63]}, "guest_hirshfeld_moment_muB": 0.33, "guest_bader_charge_e": 0.67, "sheet_bonds_opened": ["Mo–S from 2.39 to 3.59 Å", "Mo–S from 2.39 to 3.59 Å"], "largest_move_of_a_sheet_atom_A": 0.73, "cell_moment_muB": {"r²SCAN+rVV10": 1.0, "HSE06+rVV10": 1.0, "rev-vdW-DF2": 1.0, "RPBE": 1.0}, "highest_filled_and_lowest_empty_level_from_the_upper_vacuum_eV": {"r²SCAN+rVV10": [-5.41, -4.97], "HSE06+rVV10": [-5.76, -4.83]}}, "top_of_the_path": {"height_A": -0.23, "nearest_neighbours_A": {"Mo": [2.28, 2.43, 2.53, 3.19], "S": [2.3, 2.37, 2.46, 2.67]}, "guest_hirshfeld_moment_muB": 0.03, "guest_bader_charge_e": 0.55, "sheet_bonds_opened": ["Mo–S from 2.37 to 3.67 Å", "Mo–S from 2.39 to 3.39 Å"], "largest_move_of_a_sheet_atom_A": 1.09, "cell_moment_muB": {"r²SCAN+rVV10": 1.0, "HSE06+rVV10": 1.0, "rev-vdW-DF2": 1.0, "RPBE": 1.0}, "highest_filled_and_lowest_empty_level_from_the_upper_vacuum_eV": {"r²SCAN+rVV10": [-5.46, -5.05], "HSE06+rVV10": [-5.83, -4.95]}, "energy_of_bending_the_sheet_alone_eV": 7.06}, "lower_minimum_with_an_atom_of_the_sheet_out_of_its_place": {"under_the_deepest_that_counts_eV": 0.17, "height_A": -0.07, "from_the_axis_A": 1.85, "nearest_neighbours_A": {"S": [2.36, 2.36, 2.36, 2.37, 2.37], "Mo": [2.73, 3.15, 3.15, 3.15, 3.15, 3.17, 3.17]}, "sheet_bonds_opened": ["Mo–S from 2.37 to 3.56 Å", "Mo–S from 2.39 to 3.06 Å", "Mo–S from 2.39 to 4.74 Å", "Mo–S from 2.39 to 3.06 Å", "Mo–S from 2.39 to 4.74 Å"]}, "path": {"about": "From above to below, in r²SCAN+rVV10, without the finer mesh. Energies count from the landing from above, and the images' include the smearing's entropy.", "steps": [{"minimum_eV": 0.0, "height_A": 1.87, "nearest_neighbours_A": {"Mo": [2.62, 2.62, 2.62]}}, {"hop": "climbed", "top_eV": 3.4, "images_height_A": [1.87, 1.61, 1.02, 0.93, 0.5, 0.13, -0.17], "images_eV": [0.0, 0.48, 1.18, 2.43, 3.4, 3.22, 3.04], "images_cell_moment_muB": [3.0, 3.0, 1.0, 1.0, 1.0, 1.0, 1.0]}, {"minimum_eV": 3.04, "height_A": -0.17, "nearest_neighbours_A": {"Mo": [2.21, 2.4, 2.58, 3.07], "S": [2.29, 2.39, 2.46, 2.73]}}, {"hop": "climbed", "top_eV": 3.46, "images_height_A": [-0.17, -0.15, -0.23, -0.24, -0.28], "images_eV": [3.04, 3.12, 3.46, 3.13, 2.84], "images_cell_moment_muB": [1.0, 1.0, 1.0, 1.0, 1.0]}, {"minimum_eV": 2.84, "height_A": -0.28, "nearest_neighbours_A": {"S": [2.31, 2.36, 2.47, 2.54], "Mo": [2.36, 2.46, 2.54, 3.09]}}, {"hop": "climbed", "top_eV": 2.92, "images_height_A": [-0.28, -0.47, -0.85, -0.56, -0.42], "images_eV": [2.84, 2.92, 2.22, 1.21, 0.78], "images_cell_moment_muB": [1.0, 1.0, 1.0, 1.0, 1.0]}, {"minimum_eV": 0.78, "height_A": -0.42, "nearest_neighbours_A": {"Mo": [2.29, 3.06, 3.09, 3.13], "S": [2.31, 2.32, 2.37, 2.38]}}, {"hop": "not climbed, as it looked far lower than the highest"}, {"minimum_eV": 1.43, "height_A": -1.33, "nearest_neighbours_A": {"Mo": [2.24, 2.84, 2.84], "S": [2.26, 2.26, 2.5, 2.63]}}], "crosses_this_far_from_the_axis_A": 1.4, "higher_paths_tops_eV": [3.72, 3.72]}, "structures": {"about": "Cartesian positions in Å, from r²SCAN+rVV10, of the guest and of 24 of the sheet's atoms about its way.", "cell": [[14.276, 8.242, 0.0], [-14.276, 8.242, 0.0], [0.0, 0.0, 17.0]], "empty": ["Mo 3.14 -1.81 -0.03", "Mo 1.53 0.89 -0.08", "S 3.08 0.00 1.52", "S 3.16 0.02 -1.60", "Mo 4.74 0.92 0.00", "Mo -1.53 0.89 -0.08", "S 0.00 0.00 -1.65", "Mo -3.16 3.65 0.00", "S -1.54 2.67 1.52", "S -1.60 2.73 -1.60", "Mo 0.00 3.63 -0.03", "S 1.54 2.66 1.52", "S 1.60 2.73 -1.60", "S 0.00 5.45 1.55", "S 0.00 5.50 -1.55", "Mo 3.16 3.65 0.00", "Mo -3.14 -1.81 -0.03", "S -1.54 -2.66 1.52", "S -1.56 -2.75 -1.60", "Mo 0.00 -1.77 -0.08", "S 1.54 -2.66 1.52", "S 1.56 -2.75 -1.60", "S -3.08 0.00 1.52", "S -3.16 0.02 -1.60"], "landing_from_above": ["Re 0.00 0.00 1.78", "Mo 3.17 -1.83 -0.03", "Mo 1.59 0.92 -0.09", "S 3.10 -0.01 1.53", "S 3.20 -0.01 -1.60", "Mo 4.75 0.91 0.00", "Mo -1.59 0.92 -0.10", "S 0.00 0.00 -1.64", "Mo -3.16 3.66 0.00", "S -1.54 2.69 1.53", "S -1.59 2.78 -1.61", "Mo 0.00 3.66 -0.03", "S 1.54 2.69 1.53", "S 1.59 2.78 -1.61", "S 0.00 5.48 1.56", "S 0.00 5.52 -1.55", "Mo 3.16 3.66 0.00", "Mo -3.17 -1.83 -0.03", "S -1.55 -2.68 1.52", "S -1.61 -2.77 -1.60", "Mo 0.00 -1.83 -0.09", "S 1.56 -2.68 1.53", "S 1.61 -2.77 -1.60", "S -3.10 -0.01 1.52", "S -3.20 -0.01 -1.60"], "landing_from_below": ["Re 2.34 1.35 -1.38", "Mo 3.19 -1.89 -0.04", "Mo 1.29 0.74 0.50", "S 3.22 -0.09 1.57", "S 3.61 -0.42 -1.97", "Mo 4.82 0.72 -0.17", "Mo -1.54 0.93 -0.07", "S 0.18 0.10 -1.56", "Mo -3.18 3.65 0.04", "S -1.54 2.69 1.54", "S -1.63 2.77 -1.58", "Mo -0.05 3.71 -0.04", "S 1.53 2.84 1.57", "S 1.44 3.34 -1.97", "S -0.02 5.50 1.57", "S -0.08 5.62 -1.51", "Mo 3.04 3.82 -0.17", "Mo -3.13 -1.81 -0.05", "S -1.54 -2.65 1.52", "S -1.55 -2.75 -1.60", "Mo 0.04 -1.80 -0.07", "S 1.56 -2.68 1.54", "S 1.58 -2.80 -1.58", "S -3.07 -0.01 1.52", "S -3.16 0.03 -1.60"], "top_of_the_path": ["Re 0.28 1.46 -0.28", "Mo 3.29 -1.89 0.26", "Mo 2.12 0.66 0.81", "S 3.68 -0.35 2.18", "S 3.21 0.01 -1.13", "Mo 4.90 0.86 0.29", "Mo -2.02 0.70 -0.48", "S -0.22 -0.08 -1.93", "Mo -3.15 3.62 -0.15", "S -1.40 2.43 1.22", "S -1.61 2.82 -1.78", "Mo 0.01 3.97 -0.13", "S 1.55 2.89 1.58", "S 1.56 2.92 -1.65", "S -0.02 5.62 1.56", "S 0.00 5.73 -1.67", "Mo 3.17 3.68 0.06", "Mo -3.27 -1.88 -0.21", "S -1.64 -2.59 1.42", "S -1.58 -2.79 -1.68", "Mo -0.09 -1.71 -0.16", "S 1.41 -2.58 1.60", "S 1.65 -2.65 -1.47", "S -3.27 -0.06 1.32", "S -3.54 -0.17 -1.97"]}, "run_times": ["relaxation with r²SCAN+rVV10 in our DFT code (3 atoms): 6 s on 8 vCPUs (AMD EPYC).", "starting structures, relaxed by the learned potential PET-MAD-S 1.6 (80 atoms): 50 s on 4 vCPUs (AMD EPYC).", "r²SCAN+rVV10 relaxations in our DFT code, with searches for lower electronic states, 34 runs (80 to 81 atoms): 90 to 890 s each on 16 vCPUs (AMD EPYC, Intel Xeon).", "a search for resting places and paths, by the learned potential PET-MAD-S 1.6 (81 atoms): 2,130 s on 8 vCPUs (AMD EPYC).", "r²SCAN+rVV10 climbing elastic band in our DFT code, with a search for lower electronic states at its top, 9 runs (81 atoms): 643 to 3,222 s each on 16 vCPUs (AMD EPYC).", "single points in our DFT code, with searches for lower electronic states, by r²SCAN+rVV10, rev-vdW-DF2, RPBE, 5 runs (1 to 81 atoms): 41 to 1,587 s each on 16 vCPUs (AMD EPYC, Intel Xeon).", "HSE06+rVV10 single point in our DFT code, started from r²SCAN+rVV10's, with searches for lower electronic states, 2 runs (81 atoms): 495 to 2,696 s each on 16 vCPUs (AMD EPYC, Intel Xeon).", "HSE06+rVV10 single point in our DFT code, started from r²SCAN+rVV10's, with searches for lower electronic states (81 atoms): 57 s on one H100.", "single points in our DFT code, with searches for lower electronic states, by r²SCAN+rVV10 (80 atoms): 721 s on 16 vCPUs (Intel Xeon).", "HSE06+rVV10 single point in our DFT code, started from r²SCAN+rVV10's, with searches for lower electronic states, 2 runs (1 to 80 atoms): 19 to 40 s each on one H200.", "r²SCAN+rVV10 relaxation of the solid metal in our DFT code (2 atoms): 11 s on 8 vCPUs (AMD EPYC)."]}